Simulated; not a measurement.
{"formula": "Li2C6H4O8S2·2H2O", "space_group": "P-1", "property": "band gap under pressure", "method": {"name": "r²SCAN+rVV10, from cells of slightly less and more volume with the shape and atoms relaxed, at 0 K", "program": "dft", "known_error": "In our tests of r²SCAN on nine mostly stiff crystals without moments, the gap's dE/d ln V was on average 1.0 eV from the measured one and its dE/dP 7 meV per GPa, though a soft crystal's error per GPa can be many times that."}, "notes": ["Its molecules, chains or layers are only weakly bound to one another, so the modulus, and any slope per GPa, is rough.", "The remaining notes are on the crystal's structure and ground state.", "The gap in r²SCAN+rVV10 is typically 20 to 30% too narrow, by our tests."], "caution": "Some of these results are doubtful; see the notes after them.", "structure": {"cell": {"a": 4.686, "b": 7.057, "c": 8.341, "alpha": 92.62, "beta": 95.51, "gamma": 101.29}, "sites": [["Li", "2i", 0.1804, 0.3529, 0.4726], ["H", "2i", 0.0032, 0.0753, 0.2818], ["H", "2i", 0.2344, 0.9757, 0.6078], ["H", "2i", 0.3348, 0.8078, 0.9541], ["H", "2i", 0.3718, 0.7324, 0.6853], ["C", "2i", 0.4065, 0.6729, 0.9729], ["C", "2i", 0.4048, 0.5984, 0.1241], ["C", "2i", 0.5022, 0.5744, 0.8471], ["O", "2i", 0.11, 0.8623, 0.6471], ["O", "2i", 0.0796, 0.5903, 0.3586], ["O", "2i", 0.1892, 0.8893, 0.2162], ["O", "2i", 0.4387, 0.2068, 0.5987], ["O", "2i", 0.5074, 0.641, 0.6972], ["S", "2i", 0.298, 0.7291, 0.2853]], "relaxed_in": "r²SCAN+rVV10", "starting_structure": "a measured one from the Crystallography Open Database"}, "values": {"gap_slope_with_pressure_meV_per_GPa": -31.1, "gap_slope_with_log_volume_eV": 0.76, "least_direct_gap_slope_with_log_volume_eV": 0.86, "hydrostatic_bulk_modulus_GPa": 24.6}, "ground_state": {"method": "r²SCAN+rVV10", "program": "dft", "energy_above_hull_meV_per_atom": 126, "band_gap_eV": 3.37, "magnetic_order": "none"}, "notes_on_the_results": {"notes": ["With 2% less and more volume (steps of 0.02 in ln V), and the shape and atoms relaxed, the pressure changes by +0.52 and −0.46 GPa, which is a bulk modulus of 24.6 GPa. Each 1% of volume changes a by 0.41%, b by 0.27% and c by 0.24%, and the angles too.", "The r²SCAN+rVV10 gap changes by −16 meV when squeezed and by +15 meV when stretched, so dE/d ln V is 0.76 eV and dE/dP is −31.1 meV per GPa.", "The least direct gap changes by −17 meV when squeezed and by +17 meV when stretched, so its dE/d ln V is 0.86 eV and its dE/dP is −34.9 meV per GPa.", "A slope of under 1 eV in the volume is within the method's error, so even its sign is unsure."]}, "run_times": {"this_property": ["r²SCAN+rVV10 relaxation in a fixed cell, 11 runs (28 atoms, 160 k-points): from 20 s (1 step) to 52 s (9 steps) on 16 vCPUs (AMD EPYC), summing to 7.4 min.", "r²SCAN+rVV10 single point with band energies, 3 runs (28 atoms, 40 k-points): from 10 s (bands at 63 k-points) to 15 s (bands at 83 k-points) on 16 vCPUs (AMD EPYC), summing to 36 s.", "Together these used 2.1 vCPU-hours."]}}